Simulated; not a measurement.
{"formula": "Cs2RuO3", "space_group": "P-62c", "property": "electric field gradients and quadrupole couplings", "method": {"name": "r²SCAN+rVV10", "program": "dft", "known_error": "In our tests on 74 crystals, none a known magnet or with a U, 83 quadrupole couplings lay typically 10% from the measured ones, but small ones can be far off, and in four salts with nearly degenerate d orbitals Fe's Mössbauer splittings were mostly 1.6 to 3 times too large."}, "notes": ["The gradients are for atoms at rest. Vzz is the tensor's principal value of largest size. A coupling is the size of eQVzz/h, for the isotope's tabulated quadrupole moment Q (Stone, IAEA, INDC(NDS)-0833, 2021). A site's number counts its element's sites in the structure's order.", "The gradients are those of the magnetic state, whose order, uneven filling of the orbitals or slight distortion can give a site a gradient or an asymmetry that the structure's symmetry forbids. Where it makes a site's atoms differ, the largest is given. An NQR line leaves out the hyperfine field of that order, which would split it.", "The remaining notes are on the crystal's structure and ground state.", "Without a U, the gap in r²SCAN+rVV10 of a compound with moments on an open d shell can be several times too narrow.", "r²SCAN+rVV10 can choose the wrong magnetic order, or give one to a crystal that really has none."], "caution": "The crystal's structure or ground state is in some doubt; see the notes after the results.", "values": {"sites": {"Cs1": {"Vzz_1e21_V_per_m2": -6.06, "asymmetry": 0.0, "isotope": "133Cs", "quadrupole_coupling_size_MHz": 0.503, "highest_NQR_line_MHz": 0.108}, "Cs2": {"Vzz_1e21_V_per_m2": 6.48, "asymmetry": 0.0, "isotope": "133Cs", "quadrupole_coupling_size_MHz": 0.538, "highest_NQR_line_MHz": 0.115}, "Ru": {"Vzz_1e21_V_per_m2": -8.72, "asymmetry": 0.0, "isotope": "101Ru", "quadrupole_coupling_size_MHz": 96.9, "highest_NQR_line_MHz": 29.1}, "O": {"Vzz_1e21_V_per_m2": 3.79, "asymmetry": 0.32, "Vzz_axis": "at right angles to c (towards a neighbouring Ru)", "isotope": "17O", "quadrupole_coupling_size_MHz": 2.35, "highest_NQR_line_MHz": 0.691}}}, "structure": {"cell": {"a": 6.787, "c": 8.014}, "sites": [["Cs", "2a", 0, 0, 0], ["Cs", "2c", "1/3", "2/3", 0.25], ["Ru", "2d", "2/3", "1/3", 0.25], ["O", "6h", 0.3719, 0.1347, 0.25]], "relaxed_in": "r²SCAN+rVV10", "starting_structure": "a calculated one, made by putting other elements into a structure from the Materials Project or the Crystallography Open Database and relaxing it with the learned potential PET-OMat"}, "ground_state": {"method": "r²SCAN+rVV10", "program": "dft", "energy_above_hull_meV_per_atom": 25, "magnetic_order": "antiferromagnetic"}, "notes_on_the_results": {"notes": ["By Löwdin's projections, O's p orbital along the axis of Vzz holds 1.50 electrons, and the two across it 1.64 each on average. These counts move charge from anions to cations, so they compare only between sites with like neighbours, and to about 0.03 electron. In our tests an imbalance of under 0.2 electron followed the gradient poorly.", "The remaining notes are on the crystal's structure and ground state.", "The ground state leaves out spin–orbit coupling, which is strong on Ru, and can change or remove the moments, and with them the order and any gap."]}, "run_times": {"this_property": ["r²SCAN+rVV10 single point with electric field gradients (12 atoms, 180 k-points, spin-polarised): 31 s on 16 vCPUs (Intel Xeon).", "r²SCAN+rVV10 single point (12 atoms, 180 k-points, spin-polarised): 36 s on 16 vCPUs (Intel Xeon).", "Together these used 18 vCPU-minutes."]}}